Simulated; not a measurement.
{"formula": "LuNpO3", "space_group": "Pnma", "property": "altermagnetism and spin splitting", "method": {"name": "r²SCAN+U (U = 1 eV on Np)", "program": "dft", "known_error": "Its classing of a given order agreed with a second analysis for all 137 antiferromagnets in our tests, so it is as sure as the calculated order and structure."}, "notes": ["The values leave out spin–orbit coupling.", "The remaining notes are on the crystal's structure and ground state.", "The moments on neptunium are the spins alone, without the orbital moment, which opposes the spin and is usually as large or larger. The real moments on neptunium, and their order, may be quite different, or they may vanish.", "With spin–orbit coupling a gap in r²SCAN+U is usually too narrow, so it needn't be nearer the real one than the gap without.", "r²SCAN+U can choose the wrong magnetic order, or give one to a crystal that really has none."], "values": {"is_altermagnet": false, "largest_spin_moment_within_a_sphere_μB": 3.36, "best_other_order_less_best_altermagnet_meV_per_magnetic_atom": -3.4}, "structure": {"cell": {"a": 6.027, "b": 8.266, "c": 5.741}, "sites": [["Lu", "4a", 0, 0, 0], ["Np", "4c", 0.0538, 0.25, 0.488], ["O", "4c", 0.4471, 0.25, 0.6261], ["O", "8d", 0.1877, 0.5623, 0.6836]], "relaxed_in": "r²SCAN+U (U = 1 eV on Np)", "starting_structure": "a calculated one from the Open Quantum Materials Database"}, "ground_state": {"method": "r²SCAN+U", "program": "dft", "energy_above_hull_meV_per_atom": 13, "magnetic_order": "antiferromagnetic"}, "notes_on_the_results": {"notes": ["In the calculated order, spins are opposed in all of the Np–Np pairs at 4.07 Å and in all at 4.19 Å. The real crystal's pattern can be another.", "It isn't an altermagnet, since an inversion takes one spin's atoms to the other's, which makes the two spins' bands the same at every k-point. Of the orders that were searched, the best altermagnet lies 3.4 meV per Np higher. That compares the best order of each sort on the structure and k-points of the search's rougher runs, and so leaves out what each gains by relaxing."]}}